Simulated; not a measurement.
{"formula": "Zn3Al5", "space_group": "P-1", "property": "orbital make-up of the electronic states", "method": {"name": "r²SCAN, with Löwdin's projections of the states", "program": "our DFT code", "known_error": "In our tests on 61 crystals, our DFT code and VASP agreed within 0.05 eV on a centre and 1 point on a share nine times in ten, but another choice of orbitals often changes a share by 10 to 60% of itself, and typically moves a centre by 0.1 eV, or by 0.3 for an early metal's d and 0.7 for a metal's p."}, "notes": ["Our DFT code projects the states on free atoms' orbitals, made orthogonal by Löwdin's method, and our own script averages over energy, so counts and shares are approximate.", "A shell's centre is the mean energy of the middle 80% of its filled states, over all its element's atoms, and its marks are the means around their 10% and 90% points. Its count includes its share of the bonds, so a formally empty shell has one too.", "In our tests against measurement (in arXiv:1505.05245 and arXiv:2007.11150), r²SCAN put the d states of Zn and Cd 1.6 to 3.2 eV too high.", "Energies are from the Fermi level, and states are counted down to −17 eV. A shell may have gaps between its marks, so its centre is a mean and needn't be a level. Weight in a distant band can pull a mark far out, and the centre too.", "Densities of states are of both spins, and are converged to about 5%, except beside narrow peaks and in dips. Those at the Fermi level are averaged over about 0.1 eV, so beside a steep edge they take in its tail."], "caution": "Some of these results are doubtful; see the notes after them.", "structure": {"cell": {"a": 4.9, "b": 6.712, "c": 8.058, "alpha": 89.39, "beta": 100.19, "gamma": 100.44}, "sites": [["Zn", "2i", 0.1334, 0.0206, 0.3743], ["Zn", "2i", 0.2264, 0.4279, 0.4684], ["Zn", "2i", 0.3701, 0.6615, -0.0041], ["Al", "2i", 0.078, 0.3721, 0.7751], ["Al", "2i", 0.1722, 0.3201, 0.1447], ["Al", "2i", 0.2282, 0.0214, 0.9223], ["Al", "2i", 0.32, 0.7815, 0.658], ["Al", "2i", 0.5103, 0.2092, 0.6754]], "relaxed_in": "r²SCAN", "starting_structure": "a calculated one from the Alexandria database"}, "values": {"filled_shells": {"Zn 3d": {"electrons_per_atom": 9.9, "centre_eV": -8.03, "lower_mark_eV": -8.4, "upper_mark_eV": -7.6}, "Al 3p": {"electrons_per_atom": 2.5, "centre_eV": -4.35, "lower_mark_eV": -8.8, "upper_mark_eV": -0.9}}, "states_at_the_fermi_level_per_eV_per_atom": 0.33, "mean_states_per_eV_per_atom_in_ranges_from_the_fermi_level": {"−1.5 to 0 eV": 0.32, "−0.3 to 0 eV": 0.32, "0 to 0.3 eV": 0.33, "0 to 1.5 eV": 0.36}, "shares_at_the_fermi_level_percent": {"Al 3p": 53, "Zn 3d": 2, "the rest": 45}, "states_at_the_fermi_level_per_eV_per_atom_of_its_element": {"Zn 3d": 0.015, "Al 3p": 0.28}}, "ground_state": {"method": "r²SCAN", "program": "our DFT code", "energy_above_hull_meV_per_atom": 91, "magnetic_order": "none"}, "notes_on_the_results": {"notes": ["Within 1.5 eV of the Fermi level the density of states, per eV and atom and averaged over about 0.1 eV, is highest (0.38) at +0.75 eV. Within 1.5 eV of the Fermi level it is lowest (0.31) at −0.35 eV.", "The rest of the states lies in shells that aren't named, such as most elements' outer s, or in no orbital, as between the atoms. At the Fermi level it is so large that the named shells are a poor description. Most metals' empty p shells aren't projected on, so their neighbours' counts and shares take in part of that weight.", "The remaining notes are on the crystal's structure and ground state.", "Another structure of this formula, one from Alexandria in space group P4/mmm, lies 72 meV per atom below the crystal."]}, "run_times": {"this_property": ["Our DFT code, r²SCAN single point with density of states (16 atoms, 240 k-points, 1,260-point k-mesh for the density of states): 2.1 min on 16 vCPUs (Intel Xeon)."]}}